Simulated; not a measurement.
{"formula": "Cs2H2Po", "space_group": "C2/c", "property": "spin–orbit splittings at the band edges", "method": {"name": "r²SCAN with spin–orbit coupling", "program": "dft", "known_error": "In our tests on 11 semiconductors with no atom heavier than tellurium, r²SCAN's split-off energies were typically 5% under the measured ones (in Carrier and Wei, arXiv:cond-mat/0403409), while its gaps are usually too narrow, and its spin splittings have had only one test against measurement (Sakano et al., arXiv:1205.3005)."}, "notes": ["The bands, and so the gap, were made self-consistent with spin–orbit coupling, with no atom moved.", "The crystal has an inversion, which with time reversal keeps every level twofold, so no band's spins are split.", "Coordinates of k are in the reciprocal axes of the conventional cell.", "The remaining notes are on the crystal's structure and ground state.", "Nearly all the compounds of Po from which the hull is built are copies of like elements' compounds, so a missing competing phase is likelier than usual.", "Without spin–orbit coupling, the gap in r²SCAN+rVV10 of a compound of Pb, Bi or Po can be far wider than the real one, as it is in PbTe and Bi₂Te₃.", "With spin–orbit coupling a gap in r²SCAN+rVV10 is usually too narrow, so it needn't be nearer the real one than the gap without."], "values": {"r²SCAN_gap_without_the_coupling_eV": 2.87, "r²SCAN_gap_with_the_coupling_eV": 2.38, "valence_top_at": "zone-boundary point k = (0.5, 0.5, −0.5)", "conduction_bottom_at": "near k = (0.21, 0.2, 0.18)", "valence_spin_splitting_meV": 0, "valence_spin_splitting_coefficient_α_eV_Å": 0, "conduction_spin_splitting_meV": 0, "conduction_spin_splitting_coefficient_α_eV_Å": 0}, "structure": {"cell": {"a": 11.221, "b": 6.332, "c": 10.931, "beta": 110.85}, "sites": [["Cs", "8f", 0.1283, 0.2283, 0.1293], ["H", "8f", 0.2248, 0.2913, 0.4859], ["Po", "4e", 0, 0.7242, 0.25]], "relaxed_in": "r²SCAN+rVV10", "starting_structure": "a guess, made by putting other elements into another crystal's structure, with its cell estimated from like compounds, by learned potentials and a fit to DFT's volumes"}, "ground_state": {"method": "r²SCAN+rVV10", "program": "dft", "energy_above_hull_meV_per_atom": 0, "magnetic_order": "none"}, "notes_on_the_results": {"notes": ["Without the coupling, neither edge is a threefold level that lies clear of the other bands, so no split-off energy is given."]}, "run_times": {"this_property": ["r²SCAN single point, 2 runs (10 atoms): 14 s (30 k-points) and 26 s (108 k-points) on 4 vCPUs (Intel Xeon).", "r²SCAN single point with band energies, 2 runs (10 atoms, 30 k-points): 5 s (bands at 72 k-points) and 9 s (bands at 63 k-points) on 16 vCPUs.", "r²SCAN single point with band energies (10 atoms, 30 k-points, bands at 15 k-points): 14 s on 4 vCPUs (Intel Xeon).", "r²SCAN+SOC single point with band energies (10 atoms, 30 k-points, with a search for the band edges over many further k-points): 3.7 min on 16 vCPUs (AMD EPYC).", "Together these used 66 vCPU-minutes."]}}